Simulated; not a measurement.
{"subject": "Diffusion of Ni along the (20-21)[1-210] symmetric tilt boundary of Ru (hcp)", "series": ["Solutes and the host's own atoms diffusing along the (20-21)[1-210] symmetric tilt boundary of Ru (hcp), in which the moving element changes", "Diffusion of Ni along grain boundaries of Ru (hcp), in which the boundary changes", "Diffusion of Ni along the (20-21)[1-210] symmetric tilt boundary of metals, in which the host changes"], "method": "Plane-wave PAW r²SCAN, at a cutoff of 480 eV, with no spin–orbit coupling, zero-point energy, tunnelling or entropy. The periodic cell has 132 sites and one defect, 8.1 Å from its images. Its size is fixed, as are the atoms at its second boundary, 12.5 Å away. The perfect crystal's cell has 96 sites, and meshes that are about as dense. A learned potential proposed the defect's forms and the hops between them, some of several atoms at once, within about 4.5 Å of the boundary. An optimiser of ours then relaxed on r²SCAN's forces the forms that might be lowest, and the forms and saddles of the lowest routes, aiming at 0.03 eV/Å, on 5 k-points and with a Gaussian smearing of 0.25 eV. It passed by those of the host's hops that the potential, corrected by the case's DFT results, put about 0.3 eV or more under their route's top. Hops in which atoms pass from site to site in a ring round the cell were left out. Each relaxed hop was traced from end to end, in steps that move no atom by more than about 1 Å, so a short one may have no points but its ends and its top. No frequencies were calculated. Each energy is a single point on 33 k-points, with a search for lower electronic states, extrapolated from a smearing of 0.15 eV. There the program solves a few k-points and interpolates to the rest, and the search's trials take a coarser mesh. The other methods are such single points on r²SCAN's deciding structures, on 33 k-points, scaled to their own volume of Ru: PBEsol (360 eV, lengths × 0.9954) and RPBE (360 eV, lengths × 1.0116). Lengths, charges and moments are r²SCAN's. A route is a chain of hops that carries Ni on without end, at least partly along the named direction, and its migration barrier is its highest point over that defect's lowest form. A guest and its vacancy or extra atom travel together, within about half the cell's width, so routes on which they part are left out. Each activation energy counts from the lowest state in its own cell, so where the boundary binds the mover it can have a higher one than the crystal and still carry more. An activation energy adds the cost of forming that defect from the lowest state of Ni in the same cell, with the host's atoms taken from or given to the perfect crystal.", "known_errors": "In random cases without a gap, a second search, twice as hard and on another potential, changed the easiest direction's value by 0.03 eV on average (2% of the mean value), and by over 0.1 eV in 4 of 32, and the other direction's by 0.02 eV on average (1% of the mean value), and by over 0.1 eV in 3 of 32. In tests, mostly of metals' grain boundaries, a new search in a cell of about twice the area changed the easiest direction's value by 0.15 eV on average (8% of the mean value), and by over 0.1 eV in 7 of 12, and the other direction's by 0.13 eV on average (6% of the mean value), and by over 0.1 eV in 3 of 11. One ordered boundary or interface at 0 K isn't a real one, which is more disordered and has many routes.", "lab_check": "This sort missed its lab check, of activation energies in metals. Differences between guests in one metal were off by 0.41 eV, or 148% of their measured size. Differences between metals' self-diffusion were off by 0.50 eV, or 54% of their measured size. Most guests' measurements are of the triple product, which includes segregation, and were compared with the route's top over the guest in the perfect crystal. The median of three of our higher-energy boundaries stood for a polycrystal. Each was taken in its easiest direction, though a real polycrystal needs the harder ones too.", "clean_boundary": {"method": "r²SCAN", "crystal": "hcp", "disorientation_deg": 30.73, "energy_J_m2": 1.03, "excess_volume_A": 0.12, "work_of_separation_J_m2": 5.5, "roomiest_hole_radius_A": 2.03, "roomiest_hole_radius_in_the_bulk_A": 1.89, "repeat_in_coincidence_cells": 1, "found_by": "A search of 1,447 trials on interatomic potentials, ranked by the learned PET-MAD, varied the grains' slide, the boundary's number of atoms and its repeat, at the crystal's composition. r²SCAN relaxed the lowest candidates, and this is the lowest of those that ended soundly, or the simplest that ties with it."}, "in_the_perfect_crystal": [{"defect": "Ni on a site", "searched": {"PET-MAD": {"starts": 5, "forms": 1}, "r²SCAN": {"forms": 1}}, "forms": [{"form": "A", "Ni": {"neighbours_A": {"Ru": [2.63, 2.63, 2.63, 2.63, 2.63, 2.63, 2.69, 2.69, 2.69, 2.69, 2.7, 2.7]}, "next_atom_beyond_those_A": 3.78, "Voronoi_volume_A3": 13.3, "from_the_nearest_Ru_site_A": 0.0, "Bader_charge_e": 0.01, "moment_muB": -0.0}, "over_the_lowest_form_eV": {"r²SCAN": 0.0}}], "lowest_form_over_the_lowest_state_of_Ni_here_eV": {"r²SCAN": 0.0, "PBEsol": 0.0, "RPBE": 0.0}}, {"defect": "Ni in place of Ru, with one Ru vacancy", "searched": {"PET-MAD": {"starts": 40, "forms": 11, "paths": 31}, "r²SCAN": {"forms": 9, "paths": 3, "further_tops_looked_at": 2}}, "forms": [{"form": "A", "Ni": {"neighbours_A": {"Ru": [2.62, 2.62, 2.62, 2.63, 2.63, 2.66, 2.66, 2.68, 2.68, 2.69, 2.69]}, "next_atom_beyond_those_A": 3.76, "Voronoi_volume_A3": 14.2, "from_the_nearest_Ru_site_A": 0.01, "Bader_charge_e": 0.01, "moment_muB": 0.0}, "emptiest_Ru_site_before_it_was_emptied": {"neighbours_A": {"Ru": [2.64, 2.64, 2.64, 2.64, 2.64, 2.64, 2.7, 2.7, 2.7, 2.7, 2.7, 2.7]}, "next_atom_beyond_those_A": 3.78, "Voronoi_volume_A3": 13.5}, "nearest_atom_to_that_site_now_A": 2.59, "Ni_to_that_A": 2.65, "over_the_lowest_form_eV": {"r²SCAN": 0.0}}, {"form": "B", "Ni": {"neighbours_A": {"Ru": [2.62, 2.62, 2.62, 2.62, 2.63, 2.63, 2.68, 2.68, 2.69, 2.69, 2.72]}, "next_atom_beyond_those_A": 3.77, "Voronoi_volume_A3": 14.2, "from_the_nearest_Ru_site_A": 0.01, "Bader_charge_e": -0.0, "moment_muB": 0.0}, "emptiest_Ru_site_before_it_was_emptied": {"neighbours_A": {"Ru": [2.64, 2.64, 2.64, 2.64, 2.64, 2.64, 2.7, 2.7, 2.7, 2.7, 2.7, 2.7]}, "next_atom_beyond_those_A": 3.78, "Voronoi_volume_A3": 13.5}, "nearest_atom_to_that_site_now_A": 2.61, "Ni_to_that_A": 2.72, "over_the_lowest_form_eV": {"r²SCAN": 0.0}}, {"form": "C", "Ni": {"neighbours_A": {"Ru": [2.63, 2.63, 2.63, 2.63, 2.63, 2.63, 2.69, 2.69, 2.69, 2.69, 2.7, 2.7]}, "next_atom_beyond_those_A": 3.78, "Voronoi_volume_A3": 13.3, "from_the_nearest_Ru_site_A": 0.0, "Bader_charge_e": 0.02, "moment_muB": 0.0}, "emptiest_Ru_site_before_it_was_emptied": {"neighbours_A": {"Ru": [2.64, 2.64, 2.64, 2.64, 2.64, 2.64, 2.7, 2.7, 2.7, 2.7, 2.7, 2.7]}, "next_atom_beyond_those_A": 3.78, "Voronoi_volume_A3": 13.5}, "nearest_atom_to_that_site_now_A": 2.61, "Ni_to_that_A": 4.69, "over_the_lowest_form_eV": {"r²SCAN": 0.07}}], "lowest_form_over_the_lowest_state_of_Ni_here_eV": {"r²SCAN": 2.73, "PBEsol": 2.95, "RPBE": 2.56}, "main_hops": [{"hop": 1, "between_forms": ["B", "B"], "atoms_that_move_A": [["Ni", 2.73]], "Ni_at_the_top": {"neighbours_A": {"Ru": [2.33, 2.41, 2.41, 2.53, 2.8, 2.8, 2.8, 2.8]}, "next_atom_beyond_those_A": 3.47, "Voronoi_volume_A3": 16.4, "Bader_charge_e": 0.1, "moment_muB": -0.0}, "top_over_its_two_ends_eV": {"r²SCAN": [1.58, 1.58]}, "top_over_the_lowest_form_eV": {"r²SCAN": 1.58}}, {"hop": 2, "between_forms": ["B", "B"], "atoms_that_move_A": [["Ru", 2.66]], "Ru_at_the_top": {"neighbours_A": {"Ni": [2.38], "Ru": [2.45, 2.45, 2.56, 2.76, 2.76, 2.76, 2.77]}, "next_atom_beyond_those_A": 3.42, "Voronoi_volume_A3": 16.6, "Bader_charge_e": 0.07, "moment_muB": 0.35}, "top_over_its_two_ends_eV": {"r²SCAN": [2.06, 2.06]}, "top_over_the_lowest_form_eV": {"r²SCAN": 2.06}}, {"hop": 3, "between_forms": ["A", "B"], "atoms_that_move_A": [["Ru", 2.56]], "Ru_at_the_top": {"neighbours_A": {"Ru": [2.42, 2.46, 2.49], "Ni": [2.44]}, "next_atom_beyond_those_A": 2.86, "Voronoi_volume_A3": 17.2, "Bader_charge_e": 0.09, "moment_muB": 0.92}, "top_over_its_two_ends_eV": {"r²SCAN": [2.08, 2.08]}, "top_over_the_lowest_form_eV": {"r²SCAN": 2.08}}], "lowest_route_in_any_direction": {"hops_in_a_repeat": 5, "repeat_A": 2.7, "highest_hop": 3, "migration_barrier_eV": {"r²SCAN": 2.08, "PBEsol": 2.16, "RPBE": 1.96}}}, {"defect": "Ni as an interstitial, or on a site beside an interstitial Ru atom", "not_calculated": "The learned potential put this defect's forms, and any routes that it found, over 1 eV above another's."}], "at_the_boundary": [{"defect": "Ni on a site", "searched": {"PET-MAD": {"starts": 25, "forms": 9}, "r²SCAN": {"forms": 4}}, "forms": [{"form": "A", "Ni": {"height_A": 1.26, "neighbours_A": {"Ru": [2.37, 2.55, 2.56, 2.59, 2.59, 2.6, 2.6, 2.69, 2.7, 2.71]}, "next_atom_beyond_those_A": 3.62, "Voronoi_volume_A3": 13.4, "from_the_nearest_Ru_site_A": 0.08, "Bader_charge_e": -0.03, "moment_muB": 0.0}, "over_the_lowest_form_eV": {"r²SCAN": 0.0}}], "lowest_form_over_the_lowest_state_of_Ni_here_eV": {"r²SCAN": 0.0, "PBEsol": 0.0, "RPBE": 0.0}}, {"defect": "Ni in place of Ru, with one Ru vacancy", "searched": {"PET-MAD": {"starts": 198, "forms": 175, "paths": 311}, "r²SCAN": {"forms": 24, "paths": 13, "further_tops_looked_at": 9}}, "forms": [{"form": "A", "Ni": {"height_A": 1.24, "neighbours_A": {"Ru": [2.35, 2.54, 2.55, 2.56, 2.59, 2.59, 2.6, 2.65, 2.72, 2.74]}, "next_atom_beyond_those_A": 3.62, "Voronoi_volume_A3": 13.3, "from_the_nearest_Ru_site_A": 0.07, "Bader_charge_e": -0.04, "moment_muB": -0.0}, "emptiest_Ru_site_before_it_was_emptied": {"height_A": 1.18, "neighbours_A": {"Ru": [2.35, 2.59, 2.59, 2.62, 2.62, 2.66, 2.66, 2.7, 2.7, 2.73]}, "next_atom_beyond_those_A": 3.58, "Voronoi_volume_A3": 13.9}, "nearest_atom_to_that_site_now_A": 2.11, "Ni_to_that_A": 3.64, "over_the_lowest_form_eV": {"r²SCAN": 0.0}}, {"form": "B", "Ni": {"height_A": 1.27, "neighbours_A": {"Ru": [2.35, 2.55, 2.55, 2.55, 2.57, 2.59, 2.62, 2.67, 2.7]}, "next_atom_beyond_those_A": 3.53, "Voronoi_volume_A3": 14.2, "from_the_nearest_Ru_site_A": 0.1, "Bader_charge_e": -0.03, "moment_muB": 0.0}, "emptiest_Ru_site_before_it_was_emptied": {"height_A": 1.18, "neighbours_A": {"Ru": [2.35, 2.59, 2.59, 2.62, 2.62, 2.66, 2.66, 2.7, 2.7, 2.73]}, "next_atom_beyond_those_A": 3.58, "Voronoi_volume_A3": 13.9}, "nearest_atom_to_that_site_now_A": 2.12, "Ni_to_that_A": 2.73, "over_the_lowest_form_eV": {"r²SCAN": 0.0}}, {"form": "C", "Ni": {"height_A": 1.34, "neighbours_A": {"Ru": [2.6, 2.6, 2.61, 2.62, 2.62, 2.62, 2.63, 2.63, 2.64, 2.7, 2.7]}, "next_atom_beyond_those_A": 3.67, "Voronoi_volume_A3": 13.5, "from_the_nearest_Ru_site_A": 0.04, "Bader_charge_e": -0.01, "moment_muB": 0.0}, "emptiest_Ru_site_before_it_was_emptied": {"height_A": 1.18, "neighbours_A": {"Ru": [2.35, 2.59, 2.59, 2.62, 2.62, 2.66, 2.66, 2.7, 2.7, 2.73]}, "next_atom_beyond_those_A": 3.58, "Voronoi_volume_A3": 13.9}, "nearest_atom_to_that_site_now_A": 2.1, "Ni_to_that_A": 5.28, "over_the_lowest_form_eV": {"r²SCAN": 0.08}}, {"form": "D", "Ni": {"height_A": 1.08, "neighbours_A": {"Ru": [2.59, 2.59, 2.62, 2.62, 2.69, 2.7, 2.7, 2.7, 2.71]}, "next_atom_beyond_those_A": 3.51, "Voronoi_volume_A3": 16.8, "from_the_nearest_Ru_site_A": 0.1, "Bader_charge_e": 0.06, "moment_muB": 0.0}, "emptiest_Ru_site_before_it_was_emptied": {"height_A": 1.18, "neighbours_A": {"Ru": [2.35, 2.59, 2.59, 2.62, 2.62, 2.66, 2.66, 2.7, 2.7, 2.73]}, "next_atom_beyond_those_A": 3.58, "Voronoi_volume_A3": 13.9}, "nearest_atom_to_that_site_now_A": 2.25, "Ni_to_that_A": 2.25, "over_the_lowest_form_eV": {"r²SCAN": 0.17}}, {"form": "E", "Ni": {"height_A": 0.0, "neighbours_A": {"Ru": [2.59, 2.61, 2.61, 2.62, 2.62, 2.63, 2.64, 2.64, 2.64, 2.74, 2.75]}, "next_atom_beyond_those_A": 3.69, "Voronoi_volume_A3": 14.0, "from_the_nearest_Ru_site_A": 0.02, "Bader_charge_e": -0.01, "moment_muB": 0.0}, "emptiest_Ru_site_before_it_was_emptied": {"height_A": 1.33, "neighbours_A": {"Ru": [2.62, 2.62, 2.63, 2.64, 2.65, 2.65, 2.66, 2.66, 2.66, 2.7, 2.7]}, "next_atom_beyond_those_A": 3.62, "Voronoi_volume_A3": 13.9}, "nearest_atom_to_that_site_now_A": 2.58, "Ni_to_that_A": 2.68, "over_the_lowest_form_eV": {"r²SCAN": 0.56}}, {"form": "F", "Ni": {"height_A": 1.32, "neighbours_A": {"Ru": [2.57, 2.6, 2.61, 2.62, 2.63, 2.64, 2.64, 2.65, 2.66, 2.69]}, "next_atom_beyond_those_A": 3.62, "Voronoi_volume_A3": 14.5, "from_the_nearest_Ru_site_A": 0.03, "Bader_charge_e": -0.01, "moment_muB": -0.0}, "emptiest_Ru_site_before_it_was_emptied": {"height_A": 0.0, "neighbours_A": {"Ru": [2.64, 2.64, 2.66, 2.66, 2.66, 2.66, 2.66, 2.66, 2.66, 2.66, 2.7, 2.7]}, "next_atom_beyond_those_A": 3.72, "Voronoi_volume_A3": 13.4}, "nearest_atom_to_that_site_now_A": 2.58, "Ni_to_that_A": 2.64, "over_the_lowest_form_eV": {"r²SCAN": 0.82}}, {"form": "G", "Ni": {"height_A": 0.0, "neighbours_A": {"Ru": [2.56, 2.61, 2.61, 2.62, 2.64, 2.64, 2.64, 2.64, 2.65, 2.65, 2.66]}, "next_atom_beyond_those_A": 3.67, "Voronoi_volume_A3": 13.6, "from_the_nearest_Ru_site_A": 0.07, "Bader_charge_e": -0.02, "moment_muB": 0.0}, "emptiest_Ru_site_before_it_was_emptied": {"height_A": 0.0, "neighbours_A": {"Ru": [2.64, 2.64, 2.66, 2.66, 2.66, 2.66, 2.66, 2.66, 2.66, 2.66, 2.7, 2.7]}, "next_atom_beyond_those_A": 3.72, "Voronoi_volume_A3": 13.4}, "nearest_atom_to_that_site_now_A": 2.59, "Ni_to_that_A": 2.75, "over_the_lowest_form_eV": {"r²SCAN": 1.1}}], "lowest_form_over_the_lowest_state_of_Ni_here_eV": {"r²SCAN": 1.9, "PBEsol": 2.01, "RPBE": 1.75}, "main_hops": [{"hop": 1, "between_forms": ["B", "B"], "atoms_that_move_A": [["Ni", 2.76]], "Ni_at_the_top": {"height_A": 0.97, "neighbours_A": {"Ru": [2.33, 2.36, 2.45, 2.51, 2.55, 2.68]}, "next_atom_beyond_those_A": 2.96, "Voronoi_volume_A3": 15.5, "Bader_charge_e": 0.02, "moment_muB": -0.0}, "top_over_its_two_ends_eV": {"r²SCAN": [0.78, 0.78]}, "top_over_the_lowest_form_eV": {"r²SCAN": 0.78}}, {"hop": 2, "between_forms": ["D", "A"], "atoms_that_move_A": [["Ru", 2.72]], "Ru_at_the_top": {"height_A": 0.91, "neighbours_A": {"Ru": [2.33, 2.43, 2.45, 2.59, 2.77], "Ni": [2.62]}, "next_atom_beyond_those_A": 3.0, "Voronoi_volume_A3": 16.1, "Bader_charge_e": 0.01, "moment_muB": -0.0}, "top_over_its_two_ends_eV": {"r²SCAN": [1.14, 1.31]}, "top_over_the_lowest_form_eV": {"r²SCAN": 1.31}}, {"hop": 3, "between_forms": ["F", "E"], "atoms_that_move_A": [["Ni", 2.66]], "Ni_at_the_top": {"height_A": 0.71, "neighbours_A": {"Ru": [2.33, 2.37, 2.42, 2.59, 2.77, 2.81, 2.89]}, "next_atom_beyond_those_A": 3.09, "Voronoi_volume_A3": 16.7, "Bader_charge_e": 0.08, "moment_muB": -0.0}, "top_over_its_two_ends_eV": {"r²SCAN": [1.26, 1.51]}, "top_over_the_lowest_form_eV": {"r²SCAN": 2.07}}, {"hop": 4, "between_forms": ["G", "E"], "atoms_that_move_A": [["Ru", 2.6]], "Ru_at_the_top": {"height_A": 0.65, "neighbours_A": {"Ru": [2.35, 2.38, 2.44, 2.76, 2.87, 2.91], "Ni": [2.65]}, "next_atom_beyond_those_A": 3.1, "Voronoi_volume_A3": 16.9, "Bader_charge_e": 0.08, "moment_muB": 0.0}, "top_over_its_two_ends_eV": {"r²SCAN": [1.34, 1.88]}, "top_over_the_lowest_form_eV": {"r²SCAN": 2.44}}], "lowest_route_along_[1-210]": {"hops_in_a_repeat": 5, "repeat_A": {"[1-210]": 2.7, "[10-1-4]": 0.0}, "highest_hop": 2, "migration_barrier_eV": {"r²SCAN": 1.31, "PBEsol": 1.42, "RPBE": 1.21}}, "lowest_route_along_[10-1-4]": {"hops_in_a_repeat": 16, "repeat_A": {"[1-210]": 1.35, "[10-1-4]": 8.84}, "highest_hop": 4, "migration_barrier_eV": {"r²SCAN": 2.44, "PBEsol": 2.63, "RPBE": 2.31}}}, {"defect": "Ni as an interstitial, or on a site beside an interstitial Ru atom", "not_calculated": "The learned potential put this defect's forms, and any routes that it found, over 1 eV above another's."}], "result": {"in the perfect crystal": {"carried_in_r²SCAN_by": "Ni in place of Ru, with one Ru vacancy", "activation_energy_eV": {"r²SCAN": 4.82, "PBEsol": 5.11, "RPBE": 4.52}}, "along [1-210]": {"carried_in_r²SCAN_by": "Ni in place of Ru, with one Ru vacancy", "activation_energy_eV": {"r²SCAN": 3.21, "PBEsol": 3.44, "RPBE": 2.96}}, "along [10-1-4]": {"carried_in_r²SCAN_by": "Ni in place of Ru, with one Ru vacancy", "activation_energy_eV": {"r²SCAN": 4.34, "PBEsol": 4.64, "RPBE": 4.05}}, "segregation_energy_eV_negative_if_bound": {"r²SCAN": -0.4, "PBEsol": -0.43, "RPBE": -0.37}, "easiest_top_over_the_lowest_state_in_the_perfect_crystal_eV": {"r²SCAN": 2.81, "PBEsol": 3.01, "RPBE": 2.59}, "easiest_direction_less_the_perfect_crystal_eV": {"r²SCAN": -1.61, "PBEsol": -1.67, "RPBE": -1.56}, "agreement": "The methods agree on the sign. In r²SCAN, PBEsol and RPBE the activation energy is lower along the boundary. They span 0.11 eV, or 7% of the largest.", "with_the_segregation_energy_counted": {"about": "That difference plus the segregation energy is the change in the activation energy of the flux of Ni, while it's dilute and in equilibrium with the perfect crystal. A strongly bound one soon fills its sites, and then gains less.", "easiest_direction_less_the_perfect_crystal_eV": {"r²SCAN": -2.01, "PBEsol": -2.1, "RPBE": -1.92}, "agreement": "The methods agree on the sign. In r²SCAN, PBEsol and RPBE that flux has a lower activation energy along the boundary. They span 0.18 eV, or 9% of the largest."}, "log10_rates": {"about": "The common logarithm of (kT/h) exp(−E/kT), per second, with that activation energy as E. The prefactor is assumed, and entropies and correlation are left out, so it may be off by a few powers of ten.", "at_100_C": {"easiest direction": {"r²SCAN": -30.5, "PBEsol": -33.6, "RPBE": -27.1, "spread": 6.5}, "perfect crystal": {"r²SCAN": -52.2, "PBEsol": -56.1, "RPBE": -48.2, "spread": 7.9}}, "at_400_C": {"easiest direction": {"r²SCAN": -10.9, "PBEsol": -12.6, "RPBE": -9.0, "spread": 3.6}, "perfect crystal": {"r²SCAN": -22.9, "PBEsol": -25.1, "RPBE": -20.7, "spread": 4.4}}}}, "structures": {"of": "Ni in place of Ru, with one Ru vacancy, at the boundary, relaxed in r²SCAN", "cell_A": [[8.1123, 0.0, 0.0], [-4.0562, 8.8405, 0.0], [0.0, 0.0, 25.0707]], "boundary_at_z_A": 12.54, "symbols": "Ru Ru Ru Ru Ru Ru Ru Ru Ru Ru Ru Ru Ru Ru Ru Ru Ru Ru Ru Ru Ru Ru Ru Ru Ru Ru Ru Ru Ru Ru Ru Ru Ru Ru Ru Ru Ru Ru Ru Ru Ru Ru Ru Ru Ru Ru Ru Ru Ru Ru Ru Ru Ru Ru Ru Ru Ru Ru Ru Ru Ru Ru Ru Ru Ru Ru Ru Ru Ru Ru Ru Ru Ru Ru Ru Ru Ru Ru Ru Ru Ru Ru Ru Ru Ru Ru Ru Ru Ru Ru Ru Ru Ru Ru Ru Ru Ru Ru Ru Ru Ru Ru Ru Ru Ru Ru Ru Ru Ru Ru Ru Ru Ru Ru Ru Ru Ru Ru Ru Ru Ru Ru Ru Ru Ru Ru Ru Ru Ru Ru Ni", "lowest_form_A": [[1.35, 8.22, 0.0], [1.35, 1.65, 0.0], [1.35, 4.11, 1.18], [0.0, 6.35, 1.33], [0.0, 6.35, 23.74], [1.35, 4.11, 23.9], [4.06, 8.22, 0.0], [4.06, 1.65, 0.0], [4.06, 4.11, 1.18], [2.7, 6.35, 1.33], [2.7, 6.35, 23.74], [4.06, 4.11, 23.9], [6.76, 8.22, 0.0], [6.76, 1.65, 0.0], [6.76, 4.11, 1.18], [5.41, 6.35, 1.33], [5.41, 6.35, 23.74], [6.76, 4.11, 23.9], [1.35, 0.0, 2.21], [0.0, 2.25, 2.38], [-0.0, 4.71, 3.4], [1.35, 6.99, 3.53], [-0.0, 0.61, 4.5], [1.36, 2.86, 4.68], [1.35, 5.35, 5.64], [0.0, 7.6, 5.82], [1.35, 1.22, 6.75], [0.01, 3.49, 6.95], [0.01, 5.97, 7.9], [1.36, 8.22, 8.09], [0.0, 1.85, 9.03], [1.36, 4.13, 9.21], [1.36, 6.58, 10.24], [0.01, 8.81, 10.34], [1.33, 2.49, 11.24], [0.01, 0.63, 12.54], [0.0, 7.14, 12.52], [-0.0, 4.71, 13.64], [1.39, 2.51, 13.83], [0.0, 8.84, 14.72], [1.37, 6.58, 14.83], [1.36, 4.14, 15.86], [0.0, 1.85, 16.02], [1.35, 8.22, 16.98], [-0.0, 5.98, 17.17], [0.01, 3.5, 18.1], [1.35, 1.23, 18.32], [0.0, 7.61, 19.25], [1.35, 5.35, 19.44], [1.35, 2.86, 20.39], [-0.0, 0.61, 20.57], [1.35, 7.0, 21.54], [-0.0, 4.71, 21.67], [-0.0, 2.25, 22.69], [1.35, 0.0, 22.86], [4.05, 0.0, 2.21], [2.7, 2.25, 2.38], [2.7, 4.71, 3.4], [4.06, 6.99, 3.53], [2.7, 0.61, 4.5], [4.06, 2.86, 4.68], [4.05, 5.34, 5.64], [2.7, 7.61, 5.82], [4.05, 1.23, 6.76], [2.7, 3.49, 6.96], [2.7, 5.97, 7.91], [4.06, 8.22, 8.08], [2.7, 1.85, 9.05], [4.04, 4.13, 9.23], [4.03, 6.58, 10.23], [2.7, 8.83, 10.36], [4.05, 2.48, 11.22], [2.71, 4.68, 11.6], [2.7, 0.6, 12.53], [2.7, 7.17, 12.56], [4.01, 2.5, 13.84], [2.7, 8.82, 14.72], [4.03, 6.58, 14.86], [4.04, 4.13, 15.89], [2.7, 1.86, 16.05], [4.05, 8.22, 16.99], [2.7, 5.97, 17.16], [2.7, 3.49, 18.14], [4.05, 1.23, 18.32], [2.7, 7.61, 19.25], [4.05, 5.35, 19.44], [4.06, 2.86, 20.39], [2.7, 0.61, 20.57], [4.05, 6.99, 21.54], [2.7, 4.71, 21.67], [2.7, 2.25, 22.69], [4.05, 0.0, 22.86], [6.76, 0.0, 2.21], [5.41, 2.25, 2.38], [5.41, 4.71, 3.4], [6.76, 6.99, 3.53], [5.4, 0.61, 4.5], [6.76, 2.86, 4.68], [6.76, 5.35, 5.64], [5.41, 7.61, 5.82], [6.76, 1.23, 6.75], [5.41, 3.49, 6.96], [5.4, 5.97, 7.9], [6.76, 8.22, 8.08], [5.41, 1.85, 9.04], [6.76, 4.13, 9.16], [6.76, 6.58, 10.19], [5.4, 8.82, 10.34], [6.78, 2.49, 11.22], [5.45, 4.72, 11.38], [5.4, 0.64, 12.54], [5.4, 7.19, 12.54], [5.38, 4.73, 13.71], [6.76, 2.48, 13.86], [5.41, 8.83, 14.72], [6.77, 6.6, 14.89], [6.76, 4.13, 15.87], [5.4, 1.86, 16.03], [6.76, 8.22, 17.0], [5.4, 5.98, 17.17], [5.4, 3.5, 18.11], [6.76, 1.23, 18.31], [5.41, 7.61, 19.25], [6.76, 5.35, 19.43], [6.76, 2.86, 20.39], [5.41, 0.61, 20.57], [6.76, 6.99, 21.54], [5.41, 4.71, 21.67], [5.41, 2.25, 22.69], [6.76, 0.0, 22.86], [-0.02, 4.72, 11.3]], "top_of_the_easiest_route_A": [[1.35, 8.22, 0.0], [1.35, 1.65, 0.0], [1.35, 4.11, 1.18], [0.0, 6.35, 1.33], [0.0, 6.35, 23.74], [1.35, 4.11, 23.9], [4.06, 8.22, 0.0], [4.06, 1.65, 0.0], [4.06, 4.11, 1.18], [2.7, 6.35, 1.33], [2.7, 6.35, 23.74], [4.06, 4.11, 23.9], [6.76, 8.22, 0.0], [6.76, 1.65, 0.0], [6.76, 4.11, 1.18], [5.41, 6.35, 1.33], [5.41, 6.35, 23.74], [6.76, 4.11, 23.9], [1.36, 0.0, 2.21], [0.01, 2.24, 2.37], [0.01, 4.71, 3.4], [1.36, 6.99, 3.53], [0.01, 0.61, 4.49], [1.37, 2.86, 4.68], [1.36, 5.35, 5.63], [0.02, 7.6, 5.82], [1.37, 1.23, 6.74], [0.03, 3.48, 6.94], [0.03, 5.96, 7.9], [1.37, 8.21, 8.08], [0.03, 1.85, 9.03], [1.39, 4.13, 9.21], [1.37, 6.58, 10.22], [0.02, 8.8, 10.37], [1.35, 2.49, 11.24], [0.01, 0.6, 12.54], [0.04, 7.1, 12.54], [1.28, 2.42, 13.87], [-0.03, 8.86, 14.72], [1.29, 6.66, 14.93], [1.32, 4.12, 15.92], [-0.03, 1.85, 16.06], [1.33, 8.26, 17.03], [-0.02, 5.98, 17.18], [-0.02, 3.49, 18.14], [1.33, 1.22, 18.33], [-0.02, 7.61, 19.26], [1.33, 5.36, 19.45], [1.34, 2.87, 20.4], [-0.02, 0.61, 20.58], [1.34, 7.0, 21.54], [-0.01, 4.72, 21.67], [-0.0, 2.25, 22.69], [1.34, 0.0, 22.86], [4.06, 0.0, 2.21], [2.71, 2.25, 2.38], [2.71, 4.71, 3.4], [4.06, 6.99, 3.53], [2.72, 0.61, 4.5], [4.07, 2.86, 4.67], [4.07, 5.34, 5.63], [2.72, 7.61, 5.82], [4.07, 1.22, 6.75], [2.72, 3.49, 6.96], [2.73, 5.97, 7.89], [4.08, 8.22, 8.07], [2.73, 1.84, 9.04], [4.1, 4.11, 9.15], [4.09, 6.59, 10.17], [2.72, 8.82, 10.34], [4.08, 2.46, 11.2], [2.82, 4.71, 11.39], [2.68, 0.62, 12.54], [2.71, 7.2, 12.5], [1.72, 4.79, 13.45], [3.98, 2.52, 13.83], [2.68, 8.84, 14.73], [3.98, 6.55, 14.84], [4.01, 4.13, 15.87], [2.67, 1.85, 16.04], [4.03, 8.2, 16.99], [2.68, 5.98, 17.17], [2.67, 3.5, 18.12], [4.03, 1.24, 18.32], [2.69, 7.61, 19.26], [4.04, 5.35, 19.43], [4.05, 2.87, 20.4], [2.69, 0.62, 20.58], [4.05, 7.0, 21.54], [2.7, 4.72, 21.67], [2.7, 2.25, 22.69], [4.05, 0.0, 22.86], [6.76, 0.0, 2.21], [5.41, 2.25, 2.38], [5.42, 4.71, 3.4], [6.77, 6.99, 3.53], [5.42, 0.61, 4.49], [6.77, 2.86, 4.68], [6.78, 5.34, 5.63], [5.43, 7.61, 5.82], [6.78, 1.22, 6.75], [5.44, 3.49, 6.94], [5.44, 5.97, 7.89], [6.78, 8.22, 8.08], [5.44, 1.84, 9.02], [6.8, 4.13, 9.18], [6.8, 6.57, 10.22], [5.43, 8.82, 10.34], [6.79, 2.48, 11.22], [5.44, 4.7, 11.38], [5.41, 0.64, 12.54], [5.42, 7.18, 12.55], [5.43, 4.73, 13.73], [6.78, 2.48, 13.85], [5.38, 8.75, 14.74], [6.77, 6.58, 14.86], [6.76, 4.13, 15.89], [5.37, 1.86, 16.02], [6.74, 8.22, 17.0], [5.39, 5.98, 17.17], [5.39, 3.5, 18.09], [6.74, 1.23, 18.33], [5.39, 7.61, 19.25], [6.73, 5.35, 19.44], [6.74, 2.86, 20.4], [5.39, 0.62, 20.58], [6.75, 7.0, 21.54], [5.4, 4.72, 21.67], [5.4, 2.25, 22.69], [6.75, 0.0, 22.86], [0.01, 4.69, 11.46]]}, "run_times": ["search for forms and paths on the learned potential PET-MAD, 15 runs (95 to 132 atoms): 2 to 3,339 s each on 8 vCPUs (AMD EPYC, AMD EPYC 9755, Intel Xeon).", "search for forms and paths on the learned potential PET-MAD, 2 runs (131 to 133 atoms): 1,447 to 10,242 s each on 16 vCPUs (AMD EPYC 9755).", "force constants on the learned potential PET-MAD, from which DFT's optimiser starts, 18 runs (131 to 132 atoms): 56 to 203 s each on 8 vCPUs (AMD EPYC 9755).", "r²SCAN relaxations of forms, paths and saddles in the DFT code, 19 runs (131 to 132 atoms): 28 to 173 s each on one H100.", "r²SCAN single point, with a search for lower electronic states, in the DFT code, 20 runs (95 to 132 atoms): 26 to 56 s each on one H100.", "PBEsol stresses of the perfect crystal, for its lattice, in the DFT code (2 atoms): 13 s on 16 vCPUs (AMD EPYC).", "PBEsol single point, with a search for lower electronic states, in the DFT code, 10 runs (95 to 132 atoms): 17 to 32 s each on one H100.", "RPBE stresses of the perfect crystal, for its lattice, in the DFT code (2 atoms): 13 s on 16 vCPUs (AMD EPYC).", "RPBE single point, with a search for lower electronic states, in the DFT code, 10 runs (95 to 132 atoms): 17 to 34 s each on one H100.", "PBEsol single point, with a search for lower electronic states, in the DFT code (132 atoms): 19 s on one H200.", "RPBE single point, with a search for lower electronic states, in the DFT code (132 atoms): 22 s on one H200.", "r²SCAN relaxations of forms, paths and saddles in the DFT code, 12 runs (95 to 96 atoms): 422 to 2,016 s each on 8 vCPUs (AMD EPYC, AMD EPYC 9755, Intel Xeon, Intel Xeon 6975P-C).", "r²SCAN single point, with a search for lower electronic states, in the DFT code (96 atoms): 1,131 s on 8 vCPUs (AMD EPYC 9755).", "PBEsol single point, with a search for lower electronic states, in the DFT code (96 atoms): 238 s on 8 vCPUs (AMD EPYC).", "RPBE single point, with a search for lower electronic states, in the DFT code (96 atoms): 251 s on 8 vCPUs (AMD EPYC)."]}